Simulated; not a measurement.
{"step": "SiIOC(CH3)(CHC(CH3)(O))* → SiOC(CH3)(CHC(CH3)(O))* + I*", "face": "CoSi₂(111)", "about": "Part of a network of reactions for the thermal atomic layer deposition of CoSi2 on itself. The slab was cut from the crystal at rev-vdW-DF2's lattice (a = 5.349 Å), and is 10.7 Å thick, with its lowest 50% of atoms held and Si outermost. In rev-vdW-DF2 it had the lowest surface energy of 18 endings of 9 low-index faces that aren't polar, each in its smallest cell, at chemical potentials midway between those of the film's equilibria with its two neighbouring solids. In rev-vdW-DF2's tests of this slab with Cl, CO and an adatom, a finer k-mesh than the energies' moved an energy of adsorption by up to 0.02 eV (1.6%), a wider cell (where the site was the same) by 0.01 eV (1.2%), and more held layers by 0.09 eV (7.5%), where the percentages are of those energies' mean size.", "method": "Plane-wave PAW DFT in our DFT code. rev-vdW-DF2 made the structures and vibrations, from starts that learned potentials proposed, and r²SCAN+rVV10, optB88-vdW and RPBE are single points on those structures. optB88-vdW is close kin to rev-vdW-DF2, so their agreement shows little, and RPBE has no dispersion, so it binds large fragments too weakly. A star marks what is adsorbed. Each fragment is alone in its cell on a clean face, where a film that grows is crowded and rough. Energies are electronic, with no zero-point energy unless they say so. The slab is Co36Si72, with its lowest 54 atoms held, in a cell of 1.12 nm² by 27.5 Å, with a dipole correction. Its k-mesh is 2×2 shifted for structures and 3×3 shifted for energies, which are extrapolated from a Gaussian smearing of 0.2 eV. Each energy had a search for lower electronic states. rev-vdW-DF2's also tested for a magnet, and the other methods have spin only where it found one. Wavenumbers are with the slab held still, so by the reduced mass the stretch of a bond to one of its atoms is too low, by up to about half where that atom is much the lighter. Reactants and products are each at their lowest found, and apart, from runs that aren't among those timed here. Atoms count as bonded within 1.22 times the sum of their covalent radii plus 0.1 Å, and hollows of different stacking aren't told apart.", "search": "The learned potential PET-MAD began 18 scans and 40 guesses with the bonds half made, and refined the lowest, which it also tried at 24 other places. Another learned potential climbed from 32 copies of the lowest tops. DFT tried 4 of the lowest paths, and a lower one may exist. Moves between sites and conformers are taken to be faster than the step. One calculator jumped between all these structures, which is the likely cause of any warning on its trajectory's energy.", "known_errors": ["Against 15 barriers of small molecules on Ru, Rh, Ir and NiAl, derived from measurements (three are those of functionals that match molecular beams, one of them RPBE), the mean absolute error was 0.41 eV (46% of the mean size) in rev-vdW-DF2, 0.50 (55%) in r²SCAN+rVV10, 0.35 (39%) in optB88-vdW and 0.16 (18%) in RPBE. On average rev-vdW-DF2 put the 7 from the gas 0.56 eV (77%) too low, the 5 splittings on the surface 0.29 eV (31%) too low and the 3 recombinations 0.28 eV (22%) too high. In rev-vdW-DF2, 29 differences between them of over 0.2 eV (0.87 on average) were 58% off, and 86% had the right sign. So rev-vdW-DF2 missed our pass mark (0.2 eV and 25%, with differences under 50% off and 85% right in sign). RPBE met it. Trends between faces are barely tested. No measured case had a halogen, a precursor or a large ligand, or was on Mo or a silicide.", "A random 162 steps were searched again on PET-MAD alone, about three times as hard and from another seed. In rev-vdW-DF2 its top was over 0.1 eV lower (about 14% of a typical barrier) in 24, and that much higher in 11. Only 10 of the lower ones were converged saddles that lead to the products, and those were at most 0.5 eV lower.", "As a test of the program alone, VASP made r²SCAN+rVV10 single points on the same structures for 1099 steps of smaller fragments without spin. Its barriers differed from our DFT code's by a mean 0.004 eV (0.6% of their mean size), and by at most 0.03."], "outcome": "The top is a saddle that was converged on DFT's forces, with a negative curvature along its mode. DFT relaxations from its two sides gave the structures before and after it. Those could stop at 0.05 eV/Å, so either may be a shelf and no true minimum.", "top_above_the_reactants_eV": {"rev-vdW-DF2": 0.6, "r²SCAN+rVV10": 0.73, "optB88-vdW": 0.55, "RPBE": 0.65, "range": "0.18 eV, 28% of their mean size (0.18 eV without RPBE)"}, "reaction_energy_eV": {"rev-vdW-DF2": 0.07, "r²SCAN+rVV10": -0.03, "optB88-vdW": 0.15, "RPBE": -0.59, "range": "0.74 eV, 352% of their mean size (0.18 eV without RPBE)", "signs": "differ, but only by RPBE's"}, "rates": {"about": "By transition-state theory, at kT/h over the highest in free energy of the top and the two sides, with no tunnelling, diffusion or count of equivalent paths. Where two fragments meet, a constant is per site, and is to be multiplied by both coverages. The adsorbate's atoms vibrate harmonically on a rigid slab, with imaginary modes and those under 50 cm⁻¹ raised to that, which understates the entropy of what is loosely bound.", "°C": [200, 300, 400], "forward": {"rev-vdW-DF2_zero_point_change_to_the_top_eV": -0.01, "rev-vdW-DF2_prefactor_over_the_top_at_300_°C_per_s": "2.5e+12", "log10_rate_constant_per_s": {"rev-vdW-DF2": [6.1, 7.2, 8.0], "r²SCAN+rVV10": [4.7, 6.1, 7.0], "optB88-vdW": [6.6, 7.7, 8.4], "RPBE": [5.6, 6.8, 7.6], "range": [1.9, 1.6, 1.4], "range_without_RPBE": [1.9, 1.6, 1.4]}}, "backward": {"rev-vdW-DF2_zero_point_change_to_the_top_eV": 0.0, "rev-vdW-DF2_prefactor_over_the_top_at_300_°C_per_s": "6.2e+10", "log10_rate_constant_per_s": {"rev-vdW-DF2": [5.2, 6.2, 6.8], "r²SCAN+rVV10": [2.8, 4.2, 5.1], "optB88-vdW": [6.6, 7.3, 7.8], "RPBE": [-2.3, 0.0, 1.5], "range": [8.9, 7.3, 6.3], "range_without_RPBE": [3.8, 3.1, 2.7]}}}, "in_rev-vdW-DF2": {"apart": {"SiIOC(CH3)(CHC(CH3)(O))*": "O to 1 Si; C to 1 Co; C to 1 Si; Si to 1 Co and 2 Si", "SiOC(CH3)(CHC(CH3)(O))*": "O to 1 Si; Si to 3 Co and 4 Si", "I*": "I to 1 Co and 1 Si"}, "along_the_path": {"before": {"eV_against_the_top_on_the_structures_mesh": -0.47, "parting_Si15–I16_Å": 2.48, "bonded": "O to 1 Si; C to 1 Si; Si to 1 Co and 2 Si"}, "top": {"eV_against_the_top_on_the_structures_mesh": 0.0, "parting_Si15–I16_Å": 2.98, "bonded": "O to 1 Si; C to 1 Si; Si to 1 Co and 3 Si; I to 1 Co and 1 Si"}, "after": {"eV_against_the_top_on_the_structures_mesh": -0.06, "parting_Si15–I16_Å": 3.51, "bonded": "O to 1 Si; C to 1 Si; Si to 1 Co and 2 Si; I to 1 Co and 1 Si"}}, "at_the_top": {"bonds_to_the_slab_Å": {"O6–Si(s)": [1.72], "C9–Si(s)": [2.02], "Si15–Co(s)": [2.19], "Si15–Si(s)": [2.33, 2.86, 2.93], "I16–Si(s)": [2.78], "I16–Co(s)": [3.06]}, "own_bonds_Å": {"C1–C5": 1.5, "C5–O6": 1.38, "C5–C7": 1.36, "C7–C9": 1.49, "C9–C10": 1.52, "C9–O14": 1.48, "O14–Si15": 1.66, "Si15–I16": 2.98}, "bader_charge_e": -1.32, "bader_charges_e": {"C1": 0.03, "C5": 0.49, "O6": -1.34, "C7": -0.03, "C9": -0.1, "C10": 0.01, "O14": -1.29, "Si15": 1.06, "I16": -0.29}, "work_function_eV": {"clean": 5.15, "with_it": 4.59}, "d_band_centre_of_the_bonded_atoms_when_clean_eV": -1.26, "largest_move_of_a_slab_atom_Å": 0.21, "wavenumbers_cm-1": "43i 38 77 86 103 117 144 186 192 213 228 256 275 312 326 340 345 423 484 494 569 613 753 770 813 880 924 996 1015 1019 1043 1136 1166 1261 1341 1352 1408 1418 1424 1429 1582 2920 2922 2971 2979 3029 3030 3088", "structure_Å": "C1 0.00 0.00 3.14; H2 0.76 0.37 3.84; H3 -0.18 0.80 2.40; H4 -0.93 -0.19 3.69; C5 0.50 -1.23 2.46; O6 1.67 -1.04 1.75; C7 -0.07 -2.45 2.59; H8 -1.00 -2.52 3.17; C9 0.45 -3.73 2.03; C10 1.87 -4.02 2.50; H11 2.29 -4.92 2.01; H12 2.53 -3.17 2.31; H13 1.83 -4.21 3.59; O14 -0.38 -4.87 2.50; Si15 -0.36 -6.18 1.47; I16 1.56 -8.30 2.33; Si(s) 1.87 -0.55 0.12; Si(s) 0.12 -3.75 0.04; Co(s) 0.08 -5.97 -0.66; Si(s) -1.99 -7.19 0.14; Si(s) 1.96 -7.02 -0.10; Co(s) 1.88 -9.27 -0.55"}}, "run_times": ["a search for a fragment's poses with the learned potential PET-MAD (124 atoms): 1,742 s on 16 vCPUs (Intel Xeon).", "a search for a step's saddles with the learned potential PET-MAD (124 atoms): 2,527 s on 16 vCPUs (Intel Xeon).", "rev-vdW-DF2 search for a saddle and its ends in our DFT code, with the learned potential PET-MAD choosing the steps, 2 runs (124 atoms): 307 to 1,776 s each on 16 vCPUs (AMD EPYC, Intel Xeon).", "rev-vdW-DF2 relaxation of a slab in our DFT code (108 atoms): 32 s on 16 vCPUs (AMD EPYC).", "rev-vdW-DF2 single point on a slab in our DFT code, with a search for lower electronic states, 3 runs (108 to 124 atoms): 19 to 885 s each on 16 vCPUs (AMD EPYC, Intel Xeon).", "r²SCAN+rVV10 single point on a slab in our DFT code, with a search for lower electronic states, 2 runs (108 to 124 atoms): 115 to 269 s each on 16 vCPUs (AMD EPYC, Intel Xeon).", "optB88-vdW single point on a slab in our DFT code, with a search for lower electronic states, 2 runs (108 to 124 atoms): 45 to 144 s each on 16 vCPUs (AMD EPYC, Intel Xeon).", "RPBE single point on a slab in our DFT code, with a search for lower electronic states, 2 runs (108 to 124 atoms): 34 to 136 s each on 16 vCPUs (AMD EPYC, Intel Xeon).", "searches for saddles and their ends with a learned potential, and not DFT (124 atoms): 41 s on one shared H100.", "rev-vdW-DF2 force constants of an adsorbate by finite differences in our DFT code, 3 runs (124 atoms): 561 to 1,966 s each on 16 vCPUs (AMD EPYC)."]}